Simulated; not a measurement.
{"material": "amorphous HfO₂ on monolayer MoS₂", "family": "amorphous insulators on monolayer channels", "design": {"channel": "MoS2", "host": "Hf", "guest": null, "share": 0.2, "nitrogen": 0}, "what": "one periodic stack of amorphous HfO₂ and monolayer MoS₂, with two interfaces", "formula": "Hf37Mo12H8O78S24", "method": "A stack is periodic, with one perfect trigonal prismatic sheet of 12 formula units between the two faces of a film of the insulator. The film was melted and quenched alone by the learned potential PET-MAD, with every mass set to 25 u, and four hydrogens on each face, which extra anions balance (two H₂O in an oxide). Restraints kept it within 21 Å, the anions apart, and each hydrogen on an anion near its face. That potential, with D3's dispersion, laid the sheet on the film and set the stack's height. Then r²SCAN+rVV10 relaxed its atoms for up to about eight steps at Γ, and r²SCAN at one other k-point lined up the sheet and the film's middle by the potentials at their atoms. The insulator's edges are medians over 6 cells of the glass alone, which PET-MAD quenched and r²SCAN relaxed. They are from PBE0 with 1/ε∞ of exact exchange, in one snapshot of PET-MAD's zero-point and 300 K vibrations. The sheet is cut from the 2H crystal, as r²SCAN+rVV10 relaxes that. Its edges are the free sheet's in HSE06, each moved as spin–orbit coupling moves r²SCAN's. The code is our DFT code, but for the crystal, the spin–orbit shifts and the glass's ε∞, which are VASP's.", "check_against_measurements": {"summary": "This method failed its check, against 20 barriers for holes by photoemission on MoS₂ and WS₂ of one or more layers. A change of insulator was 1.31 eV off (root mean square), where 0.5 was allowed and predicting no change gives 1.28. The values were 1.0 eV off, and the worst, one each of TiO₂ and ZnO, 2.5 eV. Three changes of channel on silica were 0.95 eV off, against 0.57. Six conduction edges by internal photoemission were from 0.4 eV too low to 1.4 eV too high. These figures are from before hydrogen was tethered to the anions in the melt. The channel's gap, which the barrier for electrons subtracts, is unchecked, as are the density, the permittivity and the bonds.", "properties": {}}, "caveats": ["The barriers rest on the dipoles of the film's faces, which the potential and the assumed amount of hydrogen set, and the standard errors leave that out. The potential feels no long-range field, and nothing keeps a film unpolarised. So a stack's barriers are for the film's middle, between faces whose own can differ by 2 eV. An insulator that is grown on a sheet may meet it quite differently, and its screening of the sheet's gap isn't included.", "A stack has a gap if r²SCAN gives it over 0.3 eV at its one k-point. The others are averaged in, and the mean is unsound if they are the majority.", "By our own rule, a cell is partly crystallised if its cations' strongest Bragg peak is over half a perfect crystal's. Glassy ones have 0.15 to 0.4 of it, and some lie between.", "The hybrid's gaps of these glasses can miss those of real films by about 2 eV either way. Silica's is 9.9 eV against a measured 8.9 (Afanas'ev and Stesmans, 2000).", "The quick quench leaves defects in some films, such as molecules of water, or silicon with under four anions."], "against_photoemission": "In this design's estimate for four sheets, against channels of more than one layer, the barrier for holes is 0.36 eV above the median of 2 series of measurements (whose values span 0.2 eV).", "this_stack": {"electron_barrier_ev": 2.09, "hole_barrier_ev": 2.055, "r2scan_gap_at_one_k_point_ev": 2.115}, "mean_of_all_stacks": {"electron_barrier_ev": 2.431, "hole_barrier_ev": 1.713, "percent_with_a_gap": 100.0}, "partly_crystallised": false, "strongest_bragg_peak_of_the_cations": 0.337, "closest_pair_across_without_hydrogen": {"atoms": "S–O", "angstrom": 2.81}, "hydrogens_on_no_anion": 0, "quench_ps": 14.1, "structure_from_learned_potential": {"lattice_angstrom": [[11.0, 0.0, 0.0], [-5.5, 9.526, 0.0], [0.0, 0.0, 23.39]], "sites_fractional": [["Mo", 0.1964, 0.6679, 0.0587], ["S", 0.864, 0.3357, 0.9923], ["S", 0.8631, 0.3351, 0.1253], ["Mo", 0.3632, 0.0012, 0.059], ["S", 0.0299, 0.6683, 0.9926], ["S", 0.0303, 0.6672, 0.1256], ["Mo", 0.1981, 0.1688, 0.0598], ["S", 0.8673, 0.8343, 0.9951], ["S", 0.8643, 0.8359, 0.1265], ["Mo", 0.3625, 0.5004, 0.0605], ["S", 0.0324, 0.1695, 0.9932], ["S", 0.0306, 0.1695, 0.1257], ["Mo", 0.5292, 0.8342, 0.059], ["S", 0.1986, 0.5018, 0.9929], ["S", 0.1959, 0.5027, 0.1262], ["Mo", 0.5295, 0.3345, 0.0596], ["S", 0.1966, 0.0019, 0.9931], ["S", 0.1983, 0.0025, 0.1263], ["Mo", 0.6968, 0.6678, 0.0602], ["S", 0.3634, 0.3353, 0.9936], ["S", 0.3636, 0.3342, 0.1267], ["Mo", 0.8652, 0.002, 0.0591], ["S", 0.5279, 0.6652, 0.9942], ["S", 0.53, 0.6692, 0.1265], ["Mo", 0.6972, 0.1692, 0.0584], ["S", 0.3633, 0.8346, 0.9922], ["S", 0.362, 0.8344, 0.125], ["Mo", 0.8634, 0.5015, 0.0591], ["S", 0.5297, 0.1689, 0.9924], ["S", 0.5305, 0.1678, 0.1255], ["Mo", 0.0321, 0.8349, 0.0603], ["S", 0.6956, 0.5016, 0.9933], ["S", 0.697, 0.5009, 0.1261], ["Mo", 0.0309, 0.3363, 0.0591], ["S", 0.6975, 0.0011, 0.9926], ["S", 0.6986, 0.0036, 0.1242], ["Hf", 0.1334, 0.2213, 0.6001], ["Hf", 0.8292, 0.2832, 0.3767], ["O", 0.7962, 0.5211, 0.6312], ["Hf", 0.9741, 0.8923, 0.4989], ["O", 0.8706, 0.8717, 0.6808], ["O", 0.439, 0.3939, 0.4331], ["O", 0.6522, 0.9108, 0.5493], ["O", 0.4573, 0.4131, 0.8312], ["O", 0.9407, 0.4519, 0.7671], ["O", 0.8636, 0.8568, 0.3687], ["O", 0.0408, 0.6038, 0.5441], ["Hf", 0.3227, 0.3488, 0.7662], ["O", 0.4578, 0.0776, 0.6042], ["O", 0.8115, 0.555, 0.8562], ["Hf", 0.8166, 0.1247, 0.5175], ["O", 0.3234, 0.8008, 0.5862], ["O", 0.4066, 0.338, 0.3018], ["Hf", 0.5884, 0.5577, 0.4841], ["O", 0.6434, 0.131, 0.4838], ["O", 0.1037, 0.0195, 0.4353], ["Hf", 0.7806, 0.8662, 0.6056], ["Hf", 0.6253, 0.4139, 0.8026], ["O", 0.8553, 0.9963, 0.457], ["Hf", 0.0925, 0.5692, 0.3425], ["O", 0.898, 0.1393, 0.8618], ["O", 0.4655, 0.5385, 0.7212], ["Hf", 0.445, 0.835, 0.2998], ["O", 0.4768, 0.8922, 0.7388], ["O", 0.3089, 0.9493, 0.6833], ["O", 0.2845, 0.2896, 0.6764], ["O", 0.3503, 0.9557, 0.2911], ["O", 0.6761, 0.5643, 0.4075], ["O", 0.5852, 0.7542, 0.7853], ["Hf", 0.4654, 0.7541, 0.523], ["O", 0.5409, 0.946, 0.3768], ["Hf", 0.8185, 0.2006, 0.6692], ["Hf", 0.206, 0.8886, 0.7656], ["O", 0.916, 0.2829, 0.452], ["Hf", 0.4703, 0.0465, 0.4277], ["Hf", 0.1845, 0.884, 0.6038], ["O", 0.713, 0.7958, 0.8991], ["O", 0.2278, 0.7099, 0.7883], ["O", 0.1482, 0.5642, 0.4236], ["O", 0.2049, 0.079, 0.6108], ["O", 0.2689, 0.6558, 0.3003], ["O", 0.679, 0.4434, 0.5183], ["Hf", 0.8678, 0.6682, 0.3734], ["O", 0.1187, 0.2115, 0.7893], ["O", 0.0432, 0.4602, 0.8672], ["O", 0.9797, 0.4209, 0.6564], ["O", 0.3658, 0.0329, 0.8078], ["O", 0.5926, 0.9823, 0.8461], ["O", 0.9838, 0.1565, 0.6605], ["Hf", 0.0247, 0.6109, 0.8296], ["Hf", 0.3818, 0.1695, 0.6683], ["Hf", 0.0141, 0.3243, 0.8052], ["O", 0.4731, 0.2817, 0.741], ["Hf", 0.3785, 0.6751, 0.7536], ["O", 0.356, 0.6855, 0.6683], ["Hf", 0.1266, 0.3903, 0.4784], ["O", 0.9433, 0.0282, 0.5586], ["O", 0.1718, 0.9007, 0.5178], ["O", 0.6187, 0.1453, 0.6982], ["O", 0.8638, 0.1644, 0.7521], ["Hf", 0.181, 0.7366, 0.477], ["O", 0.817, 0.0869, 0.359], ["Hf", 0.5549, 0.0831, 0.7869], ["O", 0.2503, 0.5877, 0.5206], ["Hf", 0.5446, 0.3717, 0.3627], ["O", 0.7686, 0.7259, 0.5235], ["O", 0.8884, 0.4938, 0.3808], ["O", 0.5764, 0.7603, 0.3234], ["O", 0.5583, 0.7235, 0.4529], ["Hf", 0.7321, 0.9268, 0.8402], ["O", 0.2423, 0.4391, 0.6142], ["O", 0.495, 0.3345, 0.611], ["O", 0.3647, 0.1427, 0.3835], ["O", 0.4826, 0.5785, 0.5515], ["O", 0.9885, 0.3691, 0.3219], ["O", 0.7491, 0.2109, 0.5842], ["Hf", 0.7039, 0.7185, 0.7286], ["O", 0.1443, 0.2702, 0.4149], ["Hf", 0.6757, 0.8666, 0.3881], ["O", 0.7366, 0.5582, 0.7413], ["O", 0.1212, 0.0813, 0.3166], ["O", 0.6986, 0.9768, 0.6523], ["O", 0.9687, 0.8091, 0.5845], ["O", 0.6269, 0.2429, 0.3764], ["O", 0.2546, 0.8743, 0.4065], ["Hf", 0.8585, 0.5999, 0.5576], ["Hf", 0.4855, 0.9284, 0.6557], ["Hf", 0.5862, 0.2345, 0.5517], ["O", 0.9653, 0.7216, 0.4542], ["O", 0.2323, 0.2876, 0.5198], ["Hf", 0.9895, 0.0501, 0.7337], ["O", 0.2265, 0.4689, 0.7752], ["O", 0.1577, 0.0295, 0.731], ["O", 0.6641, 0.2689, 0.8232], ["O", 0.1115, 0.8241, 0.8529], ["Hf", 0.2851, 0.2017, 0.456], ["O", 0.3991, 0.8617, 0.4787], ["O", 0.7085, 0.5238, 0.3088], ["O", 0.052, 0.7412, 0.3269], ["Hf", 0.2103, 0.9515, 0.3386], ["Hf", 0.9249, 0.5595, 0.6983], ["Hf", 0.1711, 0.5786, 0.6104], ["O", 0.0109, 0.2875, 0.5482], ["O", 0.6342, 0.6821, 0.6436], ["O", 0.8522, 0.8925, 0.7841], ["Hf", 0.9895, 0.0818, 0.3832], ["O", 0.0039, 0.7171, 0.7574], ["O", 0.4269, 0.1602, 0.4931], ["Hf", 0.4446, 0.4877, 0.6343], ["O", 0.5452, 0.894, 0.2272], ["O", 0.0958, 0.6978, 0.6521], ["H", 0.4177, 0.4133, 0.2773], ["H", 0.6147, 0.8659, 0.2225], ["H", 0.1983, 0.1735, 0.305], ["H", 0.7157, 0.5155, 0.2681], ["H", 0.9362, 0.1535, 0.9001], ["H", 0.746, 0.7301, 0.8931], ["H", 0.1804, 0.8718, 0.883], ["H", 0.7936, 0.5151, 0.8943]]}, "structure_after_r2scan": {"lattice_angstrom": [[11.0, 0.0, 0.0], [-5.5, 9.526, 0.0], [0.0, 0.0, 23.39]], "sites_fractional": [["Mo", 0.2168, 0.6246, 0.0574], ["S", 0.883, 0.2922, 0.9915], ["S", 0.8841, 0.2923, 0.1253], ["Mo", 0.3844, 0.9582, 0.0584], ["S", 0.0498, 0.6262, 0.9913], ["S", 0.0514, 0.6245, 0.1252], ["Mo", 0.2174, 0.1252, 0.0583], ["S", 0.8859, 0.7909, 0.9926], ["S", 0.8838, 0.7924, 0.1255], ["Mo", 0.3831, 0.4575, 0.0588], ["S", 0.0509, 0.1252, 0.9912], ["S", 0.0501, 0.1251, 0.1247], ["Mo", 0.5496, 0.791, 0.0579], ["S", 0.2174, 0.4575, 0.991], ["S", 0.216, 0.4583, 0.1249], ["Mo", 0.5495, 0.2907, 0.0585], ["S", 0.2174, 0.9581, 0.9919], ["S", 0.2183, 0.9591, 0.1255], ["Mo", 0.7168, 0.6255, 0.0587], ["S", 0.3837, 0.2916, 0.9916], ["S", 0.3832, 0.2909, 0.1255], ["Mo", 0.8842, 0.9582, 0.0577], ["S", 0.5487, 0.6228, 0.9921], ["S", 0.5497, 0.6253, 0.1254], ["Mo", 0.7168, 0.1262, 0.0587], ["S", 0.3838, 0.7918, 0.9907], ["S", 0.3822, 0.7897, 0.1242], ["Mo", 0.8841, 0.4587, 0.0584], ["S", 0.5503, 0.1251, 0.9914], ["S", 0.5499, 0.1248, 0.1255], ["Mo", 0.0511, 0.7917, 0.0592], ["S", 0.7164, 0.4582, 0.9921], ["S", 0.7169, 0.4581, 0.1252], ["Mo", 0.0499, 0.2918, 0.058], ["S", 0.7169, 0.9607, 0.9918], ["S", 0.7181, 0.9581, 0.124], ["Hf", 0.1272, 0.2337, 0.6012], ["Hf", 0.8225, 0.2988, 0.3778], ["O", 0.7914, 0.5345, 0.6307], ["Hf", 0.9653, 0.9052, 0.4988], ["O", 0.8613, 0.8825, 0.6815], ["O", 0.4316, 0.4054, 0.4348], ["O", 0.6431, 0.9224, 0.5506], ["O", 0.4501, 0.421, 0.8314], ["O", 0.9353, 0.4639, 0.767], ["O", 0.8582, 0.871, 0.37], ["O", 0.0353, 0.6196, 0.5448], ["Hf", 0.3167, 0.3603, 0.766], ["O", 0.4562, 0.0927, 0.6043], ["O", 0.8048, 0.5657, 0.8558], ["Hf", 0.811, 0.1387, 0.5181], ["O", 0.3161, 0.8156, 0.5862], ["O", 0.3958, 0.3511, 0.3033], ["Hf", 0.5814, 0.5709, 0.4841], ["O", 0.6372, 0.1434, 0.484], ["O", 0.0953, 0.0328, 0.4356], ["Hf", 0.7738, 0.8782, 0.6062], ["Hf", 0.6177, 0.423, 0.8022], ["O", 0.8466, 0.009, 0.4575], ["Hf", 0.0875, 0.5848, 0.3429], ["O", 0.8943, 0.142, 0.8617], ["O", 0.4594, 0.5513, 0.7212], ["Hf", 0.4421, 0.854, 0.2996], ["O", 0.4734, 0.9025, 0.7385], ["O", 0.3047, 0.9635, 0.6831], ["O", 0.2795, 0.3024, 0.6763], ["O", 0.3439, 0.9722, 0.2936], ["O", 0.6664, 0.5781, 0.4065], ["O", 0.5769, 0.761, 0.7881], ["Hf", 0.4582, 0.7663, 0.5234], ["O", 0.5328, 0.9583, 0.3774], ["Hf", 0.8108, 0.2119, 0.6696], ["Hf", 0.2006, 0.9007, 0.7652], ["O", 0.9098, 0.2974, 0.4529], ["Hf", 0.4632, 0.0599, 0.4284], ["Hf", 0.1761, 0.8961, 0.6042], ["O", 0.7237, 0.7924, 0.9], ["O", 0.2203, 0.7202, 0.7865], ["O", 0.1425, 0.5796, 0.4241], ["O", 0.199, 0.0913, 0.6116], ["O", 0.2652, 0.6743, 0.3011], ["O", 0.6724, 0.4572, 0.5177], ["Hf", 0.8599, 0.68, 0.374], ["O", 0.1129, 0.2234, 0.7887], ["O", 0.0367, 0.471, 0.8671], ["O", 0.9754, 0.4354, 0.6564], ["O", 0.3637, 0.0418, 0.8072], ["O", 0.5916, 0.9893, 0.8478], ["O", 0.9765, 0.1673, 0.6608], ["Hf", 0.0188, 0.622, 0.8293], ["Hf", 0.3792, 0.1835, 0.6677], ["Hf", 0.0082, 0.3356, 0.8054], ["O", 0.4683, 0.296, 0.74], ["Hf", 0.3722, 0.6863, 0.7534], ["O", 0.3506, 0.6979, 0.6676], ["Hf", 0.1204, 0.4041, 0.479], ["O", 0.9351, 0.0409, 0.5589], ["O", 0.1646, 0.9155, 0.518], ["O", 0.6131, 0.1576, 0.6991], ["O", 0.8575, 0.1777, 0.7524], ["Hf", 0.1756, 0.7516, 0.4778], ["O", 0.8101, 0.1025, 0.3602], ["Hf", 0.5534, 0.0899, 0.7886], ["O", 0.2436, 0.6001, 0.5218], ["Hf", 0.5352, 0.3836, 0.3636], ["O", 0.7603, 0.7388, 0.5239], ["O", 0.8842, 0.5089, 0.3831], ["O", 0.5745, 0.7804, 0.3215], ["O", 0.5507, 0.7371, 0.4528], ["Hf", 0.7258, 0.9255, 0.8446], ["O", 0.2355, 0.4513, 0.6148], ["O", 0.4893, 0.3484, 0.6104], ["O", 0.3569, 0.1562, 0.3845], ["O", 0.475, 0.5897, 0.5512], ["O", 0.9819, 0.3847, 0.323], ["O", 0.7452, 0.2261, 0.5843], ["Hf", 0.6951, 0.7286, 0.7291], ["O", 0.1383, 0.2841, 0.4157], ["Hf", 0.6689, 0.8805, 0.3882], ["O", 0.7291, 0.5695, 0.7409], ["O", 0.1149, 0.0965, 0.3173], ["O", 0.6933, 0.9911, 0.6526], ["O", 0.9608, 0.8217, 0.5846], ["O", 0.6195, 0.2568, 0.3782], ["O", 0.2462, 0.8886, 0.4078], ["Hf", 0.852, 0.6135, 0.557], ["Hf", 0.4786, 0.94, 0.6554], ["Hf", 0.5817, 0.2481, 0.5514], ["O", 0.9556, 0.7335, 0.4553], ["O", 0.2249, 0.2989, 0.5209], ["Hf", 0.9806, 0.061, 0.7345], ["O", 0.2205, 0.4802, 0.7753], ["O", 0.1472, 0.0378, 0.7318], ["O", 0.6572, 0.2788, 0.8232], ["O", 0.1069, 0.8359, 0.8529], ["Hf", 0.2776, 0.2129, 0.4574], ["O", 0.3932, 0.8749, 0.479], ["O", 0.7021, 0.5309, 0.3095], ["O", 0.0443, 0.7544, 0.3274], ["Hf", 0.2014, 0.9649, 0.3396], ["Hf", 0.9188, 0.5731, 0.6986], ["Hf", 0.1626, 0.5895, 0.611], ["O", 0.0055, 0.3017, 0.5487], ["O", 0.6262, 0.6948, 0.6436], ["O", 0.8424, 0.9032, 0.7843], ["Hf", 0.983, 0.0975, 0.3835], ["O", 0.9967, 0.7294, 0.7578], ["O", 0.4202, 0.1725, 0.4939], ["Hf", 0.4378, 0.5008, 0.634], ["O", 0.5444, 0.9333, 0.2281], ["O", 0.0902, 0.7117, 0.6533], ["H", 0.4056, 0.4255, 0.2785], ["H", 0.6268, 0.9269, 0.2206], ["H", 0.193, 0.1887, 0.306], ["H", 0.714, 0.5173, 0.2698], ["H", 0.9479, 0.1514, 0.8959], ["H", 0.7604, 0.7321, 0.8889], ["H", 0.1736, 0.8867, 0.8828], ["H", 0.7863, 0.5209, 0.8931]]}, "definitions": "The barrier for holes is the channel's valence edge less the insulator's, and that for electrons is the insulator's conduction edge less the channel's. By our own rule, the glass's valence edge passes over one filled level for every 20 anions, which in oxides usually puts it 0.2 to 0.7 eV under the highest, and with nitrogen can put it further. Its conduction edge passes over up to as many empty levels that are spread over fewer than ten atoms.", "run_times": ["r²SCAN and HSE06 on the channel in our DFT code, 2 runs (3 to 12 atoms): 8 to 30 s each on 16 vCPUs (AMD EPYC, Intel Xeon).", "melt, quench and vibrations of the glass with PET-MAD, 6 runs (99 atoms): 858 to 1,550 s each on 4 vCPUs (AMD EPYC, Intel Xeon).", "r²SCAN relaxation of the glass in our DFT code, 6 runs (99 atoms): 121 to 575 s each on 16 vCPUs (AMD EPYC, Intel Xeon).", "levels of the glass in our DFT code, once with HSE06 and twice with dielectric-dependent PBE0, 6 runs (99 atoms): 457 to 883 s each on 16 vCPUs (AMD EPYC, Intel Xeon).", "melt and quench of the film with PET-MAD, 16 runs (123 atoms): 1,897 to 2,821 s each on 4 vCPUs (AMD EPYC).", "relaxation of the sheet on the film with PET-MAD and D3, 16 runs (159 atoms): 453 to 829 s each on 4 vCPUs (AMD EPYC).", "r²SCAN+rVV10 relaxation of the stack in our DFT code, 16 runs (159 atoms): 71 to 207 s each on 16 vCPUs (AMD EPYC, Intel Xeon)."]}